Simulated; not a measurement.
{"formula": "Pb4Zr3TiO12", "space_group": "P1", "property": "dielectric response", "method": {"name": "r²SCAN perturbation theory, at 0 K", "program": "dft", "known_error": "In our tests of r²SCAN on salts of Pb or Bi, without spin–orbit coupling, the static permittivity was typically 17% from the measured one and up to 68% (12 crystals), and no electronic permittivity under 10 was compared with a measurement."}, "notes": ["r²SCAN can greatly overstate the polar distortion of a salt of Pb or Bi, and the frequencies and the static permittivity may then be well off.", "The indices and the reflectance, at normal incidence, hold well below the gap and above the vibrations, and the polarisability is by Clausius and Mossotti's relation. A single permittivity is a mean over directions, and the single index and the reflectance follow from the mean electronic permittivity. The principal indices are listed lowest first, and the birefringence is their spread.", "Tensors have x along a and y in the plane of a and b, and a Born tensor is that of the atom at its site's listed position, with a row for each direction of the field. An element's sites are numbered in the structure's order.", "The listed frequencies are harmonic, at Γ and transverse, with each degenerate set given once. Stability away from Γ wasn't calculated.", "The static permittivity is for a cell that keeps its shape, so it leaves out any part from a piezoelectric strain.", "The remaining notes are on the crystal's structure and ground state.", "In a wide-gap oxide of Ti, V, Nb, Ta, Mo or W, the gap in r²SCAN is typically 0 to 15% below the measured edge of absorption, by our tests.", "With spin–orbit coupling a gap in r²SCAN is usually too narrow, so it needn't be nearer the real one than the gap without."], "values": {"static_permittivity": 88.8, "electronic_permittivity": 5.78, "ionic_permittivity": 83.1, "refractive_index": 2.4, "principal_refractive_indices": [2.352, 2.426, 2.431], "birefringence": 0.079, "reflectance_below_the_gap": 0.17, "electronic_polarisability_Å3_per_formula_unit": 41.3, "static_permittivity_tensor": [[134, -12.4, 9.1], [-12.4, 42.0, 13.5], [9.1, 13.5, 90.9]], "electronic_permittivity_tensor": [[5.91, -0.03, 0.02], [-0.03, 5.57, 0.1], [0.02, 0.1, 5.85]], "born_charges_e": [{"site": "Pb1", "mean": 3.49, "tensor": [[3.78, 0.01, 0.09], [-0.03, 3.24, -0.06], [0.04, -0.01, 3.46]]}, {"site": "Pb2", "mean": 3.47, "tensor": [[3.4, 0.01, -0.05], [0.02, 3.33, -0.05], [0.01, -0.04, 3.68]]}, {"site": "Pb3", "mean": 3.45, "tensor": [[3.43, -0.03, 0.03], [-0.03, 3.38, 0.23], [0.02, 0.15, 3.54]]}, {"site": "Pb4", "mean": 3.37, "tensor": [[3.43, -0.08, 0.08], [-0.03, 3.46, -0.02], [0.08, -0.01, 3.22]]}, {"site": "Zr1", "mean": 5.82, "tensor": [[6.01, 0.01, 0.01], [-0.07, 5.5, 0.06], [-0.07, 0.2, 5.93]]}, {"site": "Zr2", "mean": 5.95, "tensor": [[6.33, -0.11, 0.06], [-0.14, 5.5, 0.37], [-0.11, 0.24, 6.0]]}, {"site": "Zr3", "mean": 5.9, "tensor": [[5.8, 0, -0.02], [0, 5.5, 0.13], [0.11, 0.1, 6.41]]}, {"site": "Ti", "mean": 5.61, "tensor": [[6.06, -0.04, 0.07], [-0.03, 5.18, 0.27], [0.01, 0.32, 5.59]]}, {"site": "O1", "mean": -3.08, "tensor": [[-2.15, 0.16, -0.05], [0.2, -3.5, -1.09], [-0.05, -1.12, -3.58]]}, {"site": "O2", "mean": -3.1, "tensor": [[-4.0, 0.64, -1.25], [0.54, -2.63, 0.33], [-1.2, 0.39, -2.68]]}, {"site": "O3", "mean": -3.1, "tensor": [[-3.53, -0.27, 1.04], [-0.27, -2.59, 0.58], [1.06, 0.51, -3.2]]}, {"site": "O4", "mean": -3.1, "tensor": [[-3.61, 0.26, -1.17], [0.29, -2.53, 0.54], [-1.1, 0.59, -3.16]]}, {"site": "O5", "mean": -3.06, "tensor": [[-3.71, -0.47, 0.88], [-0.47, -2.64, 0.22], [0.92, 0.22, -2.82]]}, {"site": "O6", "mean": -3.05, "tensor": [[-1.93, -0.13, 0.04], [-0.15, -3.63, -1.18], [-0.02, -1.26, -3.58]]}, {"site": "O7", "mean": -3.08, "tensor": [[-2.28, 0.21, -0.06], [0.27, -3.63, -1.03], [0.04, -0.99, -3.34]]}, {"site": "O8", "mean": -3.11, "tensor": [[-3.58, 0.48, -1.08], [0.48, -2.77, 0.37], [-1.22, 0.34, -2.97]]}, {"site": "O9", "mean": -3.09, "tensor": [[-3.87, -0.49, 1.3], [-0.44, -2.29, 0.54], [1.2, 0.58, -3.1]]}, {"site": "O10", "mean": -3.07, "tensor": [[-3.67, 0.4, -1.01], [0.43, -2.62, 0.56], [-0.93, 0.48, -2.93]]}, {"site": "O11", "mean": -3.08, "tensor": [[-3.7, -0.45, 1.11], [-0.4, -2.7, 0.33], [1.23, 0.4, -2.85]]}, {"site": "O12", "mean": -3.14, "tensor": [[-2.23, -0.12, -0.03], [-0.18, -3.58, -1.1], [-0.03, -1.1, -3.6]]}], "infrared_active_frequencies_cm-1": [31, 43, 51, 53, 54, 57, 66, 68, 71, 77, 83, 93, 126, 132, 145, 147, 150, 159, 167, 200, 204, 209, 213, 218, 227, 233, 240, 249, 254, 258, 270, 278, 284, 285, 292, 294, 304, 307, 331, 340, 344, 346, 385, 396, 401, 486, 489, 512, 529, 539, 542, 557, 561, 567, 738, 748, 800], "permittivity_that_each_adds": [14.7, 0.68, 0.05, 1.02, 8.08, 0.88, 4.06, 4.04, 5.86, 9.84, 11.4, 0.83, 0.08, 0.07, 0.47, 0.1, 0.17, 0.13, 0.16, 3.7, 1.74, 4.47, 0.65, 0.26, 0.27, 0.5, 0.66, 0.33, 3.1, 0.52, 0.51, 0.03, 0.32, 0.16, 0.08, 0.17, 0.44, 0.19, 0.0, 0.01, 0.2, 0.04, 0.0, 0.02, 0.03, 0.59, 0.73, 0.03, 0.17, 0.08, 0.18, 0.09, 0.06, 0.05, 0.0, 0.0, 0.0], "other_optical_frequencies_cm-1": [], "highest_polar_longitudinal_frequency_cm-1": 800}, "measured": ["Measured on PbZr0.75Ti0.25O3 (alloy): static permittivity 380 (ceramic, doped with 1 mol% Nb2O5)."], "structure": {"cell": {"a": 5.81, "b": 5.876, "c": 10.075, "alpha": 73.4, "beta": 90.15, "gamma": 60.12}, "sites": [["Pb", "1a", 0, 0, 0], ["Pb", "1a", 0.2376, 0.5019, 0.7444], ["Pb", "1a", 0.4798, 0.0087, 0.476], ["Pb", "1a", 0.7277, 0.5178, 0.2364], ["Zr", "1a", 0.1369, 0.6946, 0.3721], ["Zr", "1a", 0.6442, 0.6903, 0.8777], ["Zr", "1a", 0.892, 0.1885, 0.6255], ["Ti", "1a", 0.3901, 0.1994, 0.1219], ["O", "1a", 0.0122, 0.8871, 0.5159], ["O", "1a", 0.0321, 0.3847, 0.0228], ["O", "1a", 0.0361, 0.3901, 0.4848], ["O", "1a", 0.2971, 0.8864, 0.7402], ["O", "1a", 0.3059, 0.9024, 0.2602], ["O", "1a", 0.3111, 0.3876, 0.2541], ["O", "1a", 0.5038, 0.9061, 0.0148], ["O", "1a", 0.5144, 0.39, 0.5116], ["O", "1a", 0.5263, 0.3901, -0.0004], ["O", "1a", 0.7748, 0.9036, 0.2382], ["O", "1a", 0.8227, 0.8853, 0.7706], ["O", "1a", 0.82, 0.3858, 0.7708]], "relaxed_in": "r²SCAN", "starting_structure": "a calculated one from the Materials Project"}, "ground_state": {"method": "r²SCAN", "program": "dft", "energy_above_hull_meV_per_atom": 35, "magnetic_order": "none"}, "notes_on_the_results": {"notes": ["Of the 83.1 that the ions add to the mean permittivity, 14.7 comes from the vibration at 31 cm⁻¹ (kinetic energy 89% Pb), 11.4 from that at 83 cm⁻¹ (50% Pb, 34% O and 11% Zr) and 9.84 from that at 77 cm⁻¹ (53% Pb, 35% O and 10% Zr). The polar vibrations' mean frequency, weighted by what each adds and taken over inverse squares, is 56 cm⁻¹.", "The lowest optical vibration's kinetic energy is 89% Pb, and the highest one's 99% O."]}, "run_times": {"this_property": ["r²SCAN DFPT Γ-point phonons, permittivity and Born charges with their ground state (20 atoms, 32 k-points, further k-points of its own for the field's response): 1.8 min on 16 vCPUs (AMD EPYC).", "r²SCAN DFPT Γ-point phonons with their ground state (20 atoms, 140 k-points): 4.0 min on 16 vCPUs (AMD EPYC).", "Together these used 92 vCPU-minutes."]}}